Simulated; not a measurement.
{"formula": "CsTmCdTe3", "space_group": "Cmcm", "property": "Bader charges", "method": {"name": "r²SCAN+rVV10, with Bader's analysis of the density", "program": "our DFT code", "known_error": "In our tests on ten compounds of lanthanides with 4f in the core, our DFT code's charge on the lanthanide was 0.03 to 0.08 e higher than VASP's, and no other element's differed by more."}, "notes": ["Sites are numbered by element in the order of the structure's list, and are given only where an element's atoms differ by 0.05 e or more.", "A Bader charge is not an oxidation state: in a salt it's usually smaller, and in an alloy it also counts how the atoms share the space.", "Our own script averages the atoms' charges, and gives any maximum of the density on a bond between two like atoms of a non-metal or metalloid to those atoms.", "The values leave out spin–orbit coupling.", "The remaining notes are on the crystal's structure and ground state.", "Tm is calculated as trivalent, with its 4f electrons held in the core, so their moment and levels are left out. Its PAW file is pslibrary's, regenerated with an added f projector that was set by agreement with VASP.", "Tm's empty 4f level may really lie below the conduction band, and narrow the gap.", "The gap in r²SCAN+rVV10 is typically 20 to 30% too narrow, by our tests.", "With spin–orbit coupling a gap in r²SCAN+rVV10 is usually too narrow, so it needn't be nearer the real one than the gap without.", "The ground state's values with spin–orbit coupling are our DFT code's without it, plus the changes that VASP finds in r²SCAN, since our DFT code can't add it with our PAW files that hold 4f electrons in the core."], "caution": "The crystal's structure or ground state is in some doubt; see the notes after the results.", "values": {"mean_charges_e": {"Cs": 0.78, "Tm": 1.82, "Cd": 0.48, "Te": -1.03}, "charges_of_unlike_sites_e": {"Te1": -0.97, "Te2": -1.05}, "mean_basin_volumes_Å3": {"Cs": 39.2, "Tm": 16.8, "Cd": 21.9, "Te": 46.6}}, "structure": {"cell": {"a": 4.453, "b": 16.736, "c": 11.683}, "sites": [["Cs", "4c", 0, 0.2509, 0.25], ["Tm", "4a", 0, 0, 0], ["Cd", "4c", 0, 0.5418, 0.25], ["Te", "4c", 0, 0.9363, 0.25], ["Te", "8f", 0, 0.3766, 0.5427]], "relaxed_in": "r²SCAN+rVV10", "starting_structure": "a measured one from the Crystallography Open Database"}, "ground_state": {"method": "r²SCAN+rVV10", "program": "our DFT code", "energy_above_hull_meV_per_atom": 0, "magnetic_order_without_4f_moments": "none"}, "notes_on_the_results": {"notes": ["The remaining notes are on the crystal's structure and ground state.", "The ground state's band edges weren't searched for again with spin–orbit coupling, so its gap with that may be too wide."]}, "run_times": {"this_property": ["Our DFT code, r²SCAN+rVV10 single point with Bader charges (12 atoms, 120 k-points): 55 s on 4 vCPUs (AMD EPYC)."]}}